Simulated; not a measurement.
{"property": "core-level binding energies and their shifts (XPS)", "surface": "chlorinated rutile TiO₂(110), with 2.6 terminal Cl and 2.6 bridging Cl per nm²", "species": "EtOH (ethanol), adsorbed whole. Its O is bonded to 1 Ti of the surface. It donates 1 hydrogen bond.", "structure_from": "r²SCAN+rVV10 in our DFT code relaxed it, after a search with a learned potential. It's the lowest structure found in which the adsorbate stays whole, and its reactions, which may lead lower, weren't searched for. In that functional it lies at -1.62 eV from the clean slab and the free adsorbate.", "series": ["Core levels after adsorption of water and the alcohols, ROH, on chlorinated rutile TiO₂(110), with 2.6 terminal Cl and 2.6 bridging Cl per nm², changing the group R", "Core levels after adsorption of ethyl compounds, EtX, on chlorinated rutile TiO₂(110), with 2.6 terminal Cl and 2.6 bridging Cl per nm², changing the head group X", "Core levels after adsorption of EtOH on rutile TiO₂(110), changing how the surface is ended"], "slab": "The slab was cut from the bulk crystal, with 3 trilayers, of which the lowest is held. Some of the top layer's O were each exchanged for two Cl, at places that were sought with the learned potential PET-MAD and ranked in r²SCAN+rVV10. Its back has split water, which stands in for the crystal below. Here its cell has 76 O, 18 H, 36 Ti, 6 Cl and 2 C in all, on 1.15 nm², which makes 0.87 of the added species per nm². Binding on this face swings with the number of layers. On the bare slab, split water is bound about 0.1 eV (8%) more strongly than the mean for six and seven layers, and NH₃ within 2% of it. The slab's lowest empty level lies in its lower half, about 0.2 eV inside the upper half's gap. Its Cl are crowded, as close as about 3 Å, so taking one off also releases strain.", "definition": "A binding energy is the energy that takes one electron out of that atom's core shell, with the other electrons relaxed and the nuclei held, as in the main line of an X-ray photoelectron spectrum (XPS). It counts from the clean face's vacuum level, with the substrate's own lines held where they are on the clean face, as spectra are aligned in practice. A measured spectrum counts from the sample's Fermi level, and so lies several eV lower, so it's the distances between the lines here, the substrate's included, that compare with one. A shift is this line less the other, so that a positive one is a higher binding energy. Its initial-state part is the change in the depth of the shell's Kohn–Sham level without a hole, and its final-state part is the rest, which is negative where the hole is better screened. Satellites, multiplets and vibrations are left out.", "method": "Plane-wave PAW DFT in VASP 6.6.1, in r²SCAN, HSE06 and PBEsol, all on that one structure, with a cutoff of 450 eV, real-space projectors, Gaussian smearing of 0.05 eV, a shifted 2×2 mesh, and the Coulomb kernel cut off across the vacuum. The PAW files are O, H, Ti_sv, Cl_GW and C. Each energy is the difference of two self-consistent total energies, with and without the hole (ΔSCF). The hole is spherical and has no spin, and the rest of the core is frozen. The runs have no spin. The electron leaves the slab. Our own classical correction turns the thin slab, with a hole in every cell, into a thick solid with one hole. It treats the hole as a charge in a layered dielectric (after Komsa and Pasquarello, Phys. Rev. Lett. 110, 095505, 2013), whose permittivity is the slab's own answer to a field in r²SCAN. With a hole the bands' fillings are held, with few or no empty bands, so VASP's warnings of too few bands and of their order are expected. The energy is minimised until a step gains under 3 meV, or for at most 16 steps (twice, if those still gain over 30), in PBEsol from the ground state's orbitals, and then in each other functional from the last one's. That aims at the state which grows out of the ground state, though where the hole pulls an empty level down, electrons can drift into it. HSE06 took one point of that mesh, plus r²SCAN's change from there to the whole mesh. Charges are Bader's, from critic2, and count the hole's own. They're only a rough guide to a shift, since a hole makes its atom's basin swell, and the border between two atoms of one element moves easily. So a species' gain of Bader electrons overstates what the hole draws from the slab, most of all where its atom is bonded to the surface. A bond here is a distance within about 0.4 Å of the sum of two covalent radii.", "scale": "The calculation gives only differences, so each functional is made to match one measured line of each element, which no shift depends on: O 1s at 539.9 eV in H2O gas (as given by Ozaki et al., 2016); C 1s at 290.84 eV in CH4 gas (as given by Wang and Chong, 2025); Ti 2p3/2 at 453.8 eV from the Fermi level in titanium (as given by the X-Ray Data Booklet), with HSE06 made to match r²SCAN on TiCl4 gas instead. ", "known_errors": "Our lab check was on OH, water and small molecules on oxides, half of them on TiO₂. r²SCAN missed 14 measured shifts between two lines of one element in one sample by 0.30 eV on average, or 11% of their mean size (HSE06 by 0.31 eV and PBEsol by 0.29 eV), and by 1.1 at most, and had the right sign in 14 of the 14 of 0.2 eV or more. It missed 4 distances between lines of unlike elements by 0.34 eV on average, or 0.16% (HSE06 by 0.26 eV and PBEsol by 0.53 eV), and by 0.5 at most. That met our own marks. It had no case like this one, with such a species on this sort of substrate, so these values' errors may be larger. A transition metal's own line in a compound is less sure: r²SCAN missed 6 measured shifts of Ti, Cr, Fe and Co between gases by 0.45 eV on average, or 18% (HSE06 by 0.30 eV). The scale of Ti is set in a metallic crystal, and carries over to other materials less well. On such scales r²SCAN's binding energies of gases were off from measurements by -0.1 to +0.1 eV for Sn, -1.2 to -0.3 eV for Ti, -1.1 to -0.3 eV for Cr, +0.3 to +0.4 eV for Fe and +0.2 to +0.9 eV for Co (at most 0.3%), and no other element was tested. A distance between such a line and another element's has that error too, and shifts between like compounds should be surer. On the molecules by which we chose the PAW files, r²SCAN's shifts differed on average from those of all-electron PySCF, whose whole core relaxes, by 0.03 eV for O (2%; 8 molecules; 0.05 eV in the final-state part alone), 0.05 eV for C (1%; 10 molecules; 0.03 eV in the final-state part alone) and 0.09 eV for Ti (3%; 3 molecules; 0.10 eV in the final-state part alone). In tests on a few insulators and semiconductors, a line moved by 0.03 eV on average and 0.16 at most with the holes twice as far apart, at the same coverage (21 holes, in PBEsol); by 0.03 eV on average and 0.10 at most with a thicker slab (9 holes, in PBEsol); by 0.01 eV on average and 0.08 at most with a finer k-mesh (15 holes, in PBEsol); by 0.03 eV on average and 0.13 at most with a cutoff of 600 eV and exact projectors (9 holes, in r²SCAN). Between our thin slabs of one compound, the distance of the substrate's own lines from each other varies by up to about 0.4 eV (0.7 in SrTiO₃). No shift of a surface species from a free molecule was checked against measurements, and such a one also has the error of the face's vacuum level. The lines are for this coverage, and include the field of the species in the other cells. In three PBEsol tests outside metals, a quarter of the coverage moved a line by 0.14 to 0.37 eV, or 14 to 27% of the species' change to the vacuum level. A line also depends on its structure: bonds 0.02 Å shorter moved one molecule's Hf 4f by 0.22 eV.", "substrate": {"about": "Its own lines are of a hole on one atom near the clean slab's middle, which is only 6 Å under its outermost atoms, moved by their initial-state shifts to the mean of that element's atoms there.", "doubt": "The energy of the hole in Ti was slow to settle, so such a line, and the shifts from it, are less sure.", "binding_energy_eV": {"Ti 2p3/2": {"r²SCAN": 464.34, "HSE06": 464.74, "PBEsol": 463.78}, "O 1s": {"r²SCAN": 536.58, "HSE06": 536.67, "PBEsol": 536.53}}, "standard_deviation_of_those_atoms'_levels_in_r²SCAN_eV": {"Ti": 0.13, "O": 0.11}, "electronic_permittivity_in_the_slab's_middle_in_r²SCAN": 6.2, "change_of_the_vacuum_level_from_the_clean_face's_in_r²SCAN_eV": -0.62}, "lines": [{"line": "O 1s", "atom": "O1", "which_is": "O in EtOH, bonded to H and C, and to Ti of the surface", "atoms_like_it_with_itself": 1, "bond_lengths_ang": {"H": [0.98], "C": [1.45], "surface Ti": [2.07]}, "hydrogen_bonds": ["donated to Cl, 2.10 Å from the H"], "height_over_the_clean_face's_outermost_heavy_atom_ang": -0.5, "binding_energy_eV": {"r²SCAN": 539.15, "HSE06": 539.22, "PBEsol": 539.04}, "shifts": [{"from": "the substrate's own line", "eV": {"r²SCAN": 2.58, "HSE06": 2.54, "PBEsol": 2.51}, "initial-state_part_in_r²SCAN_eV": 0.98, "final-state_part_in_r²SCAN_eV": 1.6}, {"from": "free EtOH's O bonded to H and C", "eV": {"r²SCAN": 0.39, "HSE06": 0.46, "PBEsol": 0.21}, "initial-state_part_in_r²SCAN_eV": 2.8, "final-state_part_in_r²SCAN_eV": -2.41}], "in_r²SCAN": {"bader_charge_without_and_with_the_hole_e": [-1.22, -0.76], "species'_gain_of_bader_electrons_with_the_hole": 0.23, "correction_for_the_hole's_images_already_included_eV": 2.88}}, {"line": "C 1s", "atom": "C2", "which_is": "C in EtOH, bonded to 2 H, O and C", "atoms_like_it_with_itself": 1, "bond_lengths_ang": {"H": [1.09, 1.09], "O": [1.45], "C": [1.51]}, "height_over_the_clean_face's_outermost_heavy_atom_ang": 0.5, "binding_energy_eV": {"r²SCAN": 292.57, "HSE06": 292.67, "PBEsol": 292.41}, "shifts": [{"from": "free EtOH's C bonded to 2 H, O and C", "eV": {"r²SCAN": 0.23, "HSE06": 0.29, "PBEsol": 0.06}, "initial-state_part_in_r²SCAN_eV": 1.86, "final-state_part_in_r²SCAN_eV": -1.63}], "in_r²SCAN": {"bader_charge_without_and_with_the_hole_e": [0.43, -0.57], "species'_gain_of_bader_electrons_with_the_hole": 0.16, "correction_for_the_hole's_images_already_included_eV": 3.04}}, {"line": "C 1s", "atom": "C3", "which_is": "C in EtOH, bonded to 3 H and C", "atoms_like_it_with_itself": 1, "bond_lengths_ang": {"H": [1.09, 1.09, 1.09], "C": [1.51]}, "height_over_the_clean_face's_outermost_heavy_atom_ang": 1.6, "binding_energy_eV": {"r²SCAN": 290.81, "HSE06": 290.86, "PBEsol": 290.73}, "shifts": [{"from": "free EtOH's C bonded to 3 H and C", "eV": {"r²SCAN": 0.08, "HSE06": 0.11, "PBEsol": -0.04}, "initial-state_part_in_r²SCAN_eV": 1.41, "final-state_part_in_r²SCAN_eV": -1.33}], "in_r²SCAN": {"bader_charge_without_and_with_the_hole_e": [-0.05, -1.09], "species'_gain_of_bader_electrons_with_the_hole": 0.11, "correction_for_the_hole's_images_already_included_eV": 3.27}}, {"line": "Ti 2p3/2", "atom": "Ti4", "which_is": "surface Ti bonded to 5 O, and to O of the species", "atoms_like_it_with_itself": 1, "bond_lengths_ang": {"O": [1.91, 1.93, 1.95, 1.95, 1.97], "species O": [2.07]}, "height_over_the_clean_face's_outermost_heavy_atom_ang": -2.5, "doubt": "Its energy was slow to settle, probably as electrons drifted into a level that the hole pulls down. So every functional's value may include some or all of that transfer, and a measured line may be split, or lie higher. ", "binding_energy_eV": {"r²SCAN": 464.46, "HSE06": 464.85, "PBEsol": 463.89}, "shifts": [{"from": "the substrate's own line", "eV": {"r²SCAN": 0.12, "HSE06": 0.11, "PBEsol": 0.11}, "initial-state_part_in_r²SCAN_eV": 0.07, "final-state_part_in_r²SCAN_eV": 0.05}], "in_r²SCAN": {"bader_charge_without_and_with_the_hole_e": [2.34, 2.12], "correction_for_the_hole's_images_already_included_eV": 2.63}}], "agreement_of_the_functionals": {"shifts_whose_sign_they_agree_on": 3, "shifts_whose_sign_they_disagree_on": 0, "other_shifts_within_0.1_eV_of_zero_in_one_or_more": 2, "their_mean_span": "0.14 eV, or 21% of the shifts' mean size"}, "clean_face's_top_atoms'_binding_energies_in_r²SCAN_eV": ["Ti bonded to 5 O and Cl, 2.5 Å deep: 464.18", "O bonded to 2 Ti, 1.2 Å deep: 536.30", "Ti bonded to 4 O and 2 Cl, 2.6 Å deep: 464.21", "Ti bonded to 6 O, 2.3 Å deep: 463.89", "O bonded to 3 Ti, 2.4 Å deep: 536.58", "Ti bonded to 5 O, 2.7 Å deep: 464.13"], "structure": {"about": "In Å, with z along the outward normal. The atoms with lines are numbered, and the rest of the species and the slab's nearest atoms follow.", "cell_ang": [[10.972, 0.0, 0.0], [3.312, 10.46, 0.0], [0.0, 0.0, 24.0]], "atoms": ["O1 0.00 0.00 0.00", "C2 0.88 0.56 1.00", "C3 1.18 -0.46 2.07", "Ti4 -0.06 0.08 -2.07", "H 1.64 -1.35 1.63", "H 0.27 -0.76 2.59", "H 1.87 -0.04 2.79", "H 0.41 1.46 1.40", "H 1.79 0.84 0.47", "H -0.75 -0.49 0.41", "O -0.03 0.08 -3.98", "O -1.98 0.21 -1.99", "O 0.42 1.97 -1.94", "O -0.52 -1.81 -2.00", "O 1.91 -0.05 -1.98", "Cl -2.48 -1.68 0.42", "O 1.86 -2.53 -0.79", "Ti 2.34 1.82 -2.29", "Ti -2.43 -1.70 -1.88", "Cl 4.24 -0.82 -0.14", "Cl -1.98 2.60 -0.15", "Cl 0.46 4.46 -0.16", "O -1.94 2.69 -3.23", "Ti -1.26 -0.83 -5.15", "O 1.86 -2.55 -3.31", "Ti 2.94 -1.75 -2.01", "O 2.31 1.81 -4.05", "O -2.45 -1.68 -3.98", "O 4.23 1.63 -2.00", "Ti -0.77 3.58 -2.12", "Ti 0.70 -3.41 -1.85"]}, "run_times": ["the ground state of a slab in VASP, in PBEsol and then r²SCAN, with its answer to a field (138 atoms): 1,289 s on 16 vCPUs (Intel Xeon).", "the ground state of a slab in VASP, in PBEsol and then r²SCAN and then HSE06 (138 atoms): 4,817 s on 16 vCPUs (Intel Xeon).", "a core hole of a slab in VASP, in PBEsol and then r²SCAN, 4 runs (138 atoms): 747 to 1,054 s each on 16 vCPUs (AMD EPYC).", "a core hole of a slab in VASP, in PBEsol and then r²SCAN and then HSE06, 4 runs (138 atoms): 2,492 to 3,966 s each on 16 vCPUs (AMD EPYC, Intel Xeon)."]}